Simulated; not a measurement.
{"material": "amorphous Ta₆₇La₃₃ oxide", "nominal_atomic_percent": {"La": 10.41, "O": 68.45, "Ta": 21.14}, "how_its_cells_were_made": "The learned potential PET-MAD-S 1.6 cooled 6 melts of about 102 atoms (starting temperature 4300 to 4500 K) at 95 to 99 K/ps, with its pressure corrected to DFT's, to 45% of their starting temperature, and then to 300 K in a few ps. VASP, in r²SCAN+rVV10 without spin, then relaxed each glass's atoms and volume at 0 K. Springs kept the hot anions from pairing. So fast a quench leaves more disorder than a real glass has, and the composition may really crystallise or unmix.", "cells": 6, "density": {"method": "The volume that VASP's r²SCAN+rVV10 gave after the learned potential's quench.", "known_error": "It was 4% from the measured density (root mean square) in 45 oxide glasses and dense films.", "g_per_cm3": 7.24}, "thermal_conductivity": {"method": "Calculated by the harmonic theory of Allen and Feldman, in r²SCAN+rVV10 without spin, by our plane-wave PAW DFT code. That relaxed each cell's atoms again at its volume, to 0.003 eV/Å, and found its force constants by perturbation theory, at 500 eV and Γ. They were interpolated to 4×4×4 wavevectors, with the long-ranged forces of the Born charges. A mode's diffusivity sums its couplings to the others by the heat flux, and we gave that sum's delta function a Gaussian's standard deviation of 0.96 to 1 meV, which is four spacings of the lower half of the modes. The modes have Bose–Einstein statistics, and the structure is frozen at every temperature. Anharmonicity, the long free paths of sound waves, any electrons' heat and a film's interfaces are left out.", "known_error": "It usually reads low, and it failed its check on films. For about 55 bulk oxide glasses at room temperature, it gave a median 0.8 of the measured value, and 0.65 to 1.1 for eight in ten. About a quarter of those were measured as diffusivities, which we multiplied by our own heat capacities. For 19 oxide and nitride films the median was 0.8 too, but that range was 0.5 to 1.6, and it predicted the changes between one laboratory's films no better than assuming none. In–Zn and In–Ga–Zn oxides read 0.45 to 0.75, and no oxide of Hf or Zr could be checked. Other temperatures are nearly unchecked, and the cold values can be much lower still, as Si₃N₄'s was at 100 K.", "numerical_tests": "In tests on three to fourteen oxide cells each, other k-points, a higher cutoff or HSE06 moved the value at 300 K by under 2%. Twice the atoms moved Al₂O₃'s by 2%, and SiO₂'s by −1 ± 8%. VASP's force constants, with our own sum, agreed within 3% in two cells.", "cautions": ["Some of these results are doubtful; see the notes after them."], "at_300_k_w_per_m_k": 0.643, "its_standard_error_over_the_cells": 0.01, "by_cell_at_300_k_w_per_m_k": {"1": 0.642, "2": 0.593, "3": 0.675, "4": 0.651, "5": 0.639, "6": 0.661}, "thermal_diffusivity_at_300_k_mm2_per_s": 0.297, "by_temperature_w_per_m_k": {"100 K": 0.355, "150 K": 0.465, "200 K": 0.544, "250 K": 0.601, "300 K": 0.643, "400 K": 0.697, "500 K": 0.728, "600 K": 0.747}, "notes_on_the_results": {"cautions": ["In cell 4, some interpolated modes away from Γ are imaginary, and are left out."]}}, "minimum_thermal_conductivity": {"method": "Cahill and Pohl's formula, for comparison, with the speeds of sound from Voigt's averages of VASP's r²SCAN+rVV10 elastic constants. For those a learned potential proposed how the ions follow a strain.", "known_error": "For about 75 oxides and nitrides, the value at 300 K was a median 1.0 times the measured one, and 0.7 to 1.6 for eight in ten. Such cells' Young's moduli average about a fifth under the measured ones, so the speeds are probably a tenth low.", "longitudinal_and_transverse_speeds_km_per_s": [3.96, 2.04], "at_300_k_w_per_m_k": 0.7, "at_high_temperature_w_per_m_k": 0.75}, "thermodynamics": {"method": "Our harmonic sums over the same r²SCAN+rVV10 modes of our DFT code, at constant volume.", "known_error": "They weren't checked against measurements. They leave out anharmonicity, expansion, the glass transition and the configurational entropy.", "heat_capacity_j_per_g_k": {"100 K": 0.139, "150 K": 0.197, "200 K": 0.241, "250 K": 0.274, "300 K": 0.299, "400 K": 0.331, "500 K": 0.349, "600 K": 0.361}, "vibrational_entropy_at_300_k_j_per_k_and_mole_of_atoms": 22.1, "zero_point_energy_mev_per_atom": 66.5}, "vibrations": {"method": "Our sums over the same harmonic r²SCAN+rVV10 modes and Allen–Feldman diffusivities of our DFT code, with the cells pooled. A participation ratio is 1 where all atoms share a mode's energy equally.", "known_error": "They weren't checked against measurements. In four cells of various glasses, VASP's wavenumbers agreed within about 5 cm⁻¹ (root mean square). So small a cell describes the lowest band poorly, and overstates a localised mode's participation ratio.", "columns": ["per cent of the modes", "their mean diffusivity in mm²/s", "per cent of the conductivity at 300 K", "their mean participation ratio at Γ", "per cent of the infrared intensity at Γ, by the Born charges of every cell"], "by_wavenumber_per_cm": {"0 to 50": [3.5, 0.616, 9.4, 0.22, 0.2], "50 to 100": [9.7, 0.426, 18.0, 0.25, 1.0], "100 to 150": [10.3, 0.345, 15.2, 0.3, 2.4], "150 to 200": [9.6, 0.265, 10.6, 0.36, 3.9], "200 to 250": [8.4, 0.233, 7.8, 0.36, 5.0], "250 to 300": [7.9, 0.259, 7.8, 0.36, 8.1], "300 to 350": [7.1, 0.275, 7.1, 0.34, 10.8], "350 to 400": [6.6, 0.256, 5.7, 0.31, 8.4], "400 to 450": [5.8, 0.224, 4.1, 0.26, 6.4], "450 to 500": [4.8, 0.195, 2.7, 0.19, 5.7], "500 to 550": [3.4, 0.204, 1.9, 0.17, 5.9], "550 to 600": [3.6, 0.214, 1.9, 0.16, 9.0], "600 to 650": [3.9, 0.25, 2.2, 0.19, 10.8], "650 to 700": [4.3, 0.238, 2.0, 0.21, 9.3], "700 to 750": [2.5, 0.321, 1.4, 0.19, 5.4], "750 to 800": [2.1, 0.322, 1.1, 0.19, 2.8], "800 to 850": [2.4, 0.208, 0.7, 0.17, 1.9], "850 to 900": [2.3, 0.113, 0.3, 0.1, 1.5], "900 to 950": [1.7, 0.079, 0.1, 0.08, 1.1], "950 to 1000": [0.2, 0.023, 0.0, 0.04, 0.2]}}, "dielectric_response": {"method": "Perturbation theory in r²SCAN+rVV10 by our DFT code, on a shifted 2×2×2 mesh, with the ions' part from the harmonic modes at Γ. One soft mode can dominate that part in a cell, so these are medians over every cell.", "known_error": "These weren't themselves checked against measurements. In 356 oxide cells both constants were a median 2% above those of a method in VASP, whose static constant erred by about 25% against measured oxides. That one was 1.6 to 1.8 times too high for five of nine films with much La or Zr, and only 0.4 to 0.6 of the four highest measured constants, those of Nb₂O₅, SrTa₂O₆, LaLuO₃ and a bismuth borate.", "electronic_dielectric_constant": 4.14, "static_dielectric_constant": 19.9, "mean_born_charges_e": {"La": 4.39, "O": -2.41, "Ta": 5.65}}, "run_times": ["r²SCAN+rVV10 relaxation, perturbation theory with a field and Allen–Feldman sums in our DFT code, 6 runs (101 to 102 atoms): 587 to 744 s each on 16 vCPUs (AMD EPYC)."]}